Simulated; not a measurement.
{"formula": "C8H5CuN7O2", "space_group": "P-1", "property": "refractive index and optical absorption", "method": {"name": "r²SCAN+rVV10 by independent particles, moved to HSE06's gap, without excitons, local fields, phonons or spin–orbit coupling", "program": "dft", "known_error": "We have no test on magnets, and in our tests on 54 other crystals with direct gaps over 1.2 eV, it missed the refractive index measured below the gap by 3% on average."}, "notes": ["The onsets share the error of HSE06's gap. In our tests on nine magnetic oxides of copper, HSE06's gap was always wider than the measured one, by 1.4 eV on average.", "Coordinates of k are in the reciprocal axes of the conventional cell.", "The remaining notes are on the crystal's structure and ground state.", "r²SCAN makes azides too stable beside N₂. So an azide can seem stable though the real one would release energy by giving off N₂.", "Without a U, the gap in r²SCAN+rVV10 of a compound with moments on an open d shell can be several times too narrow.", "r²SCAN+rVV10 can choose the wrong magnetic order, or give one to a crystal that really has none."], "caution": "Some of these results are doubtful; see the notes after them.", "structure": {"cell": {"a": 6.755, "b": 7.677, "c": 11.255, "alpha": 97.15, "beta": 106.22, "gamma": 113.14}, "sites": [["Cu", "1a", 0, 0, 0], ["Cu", "1d", 0.5, 0, 0], ["C", "2i", 0.0005, 0.1591, 0.3705], ["C", "2i", 0.0098, 0.3203, 0.5716], ["C", "2i", 0.1101, 0.7838, 0.5561], ["C", "2i", 0.1209, 0.9321, 0.7707], ["C", "2i", 0.2311, 0.1999, 0.428], ["C", "2i", 0.2421, 0.3661, 0.6257], ["C", "2i", 0.3001, 0.5416, 0.8456], ["C", "2i", 0.3536, 0.3039, 0.5556], ["O", "2i", 0.0209, 0.9988, 0.829], ["O", "2i", 0.3127, 0.9302, 0.8197], ["N", "2i", 0.2164, 0.88, 0.0418], ["N", "2i", 0.2377, 0.8215, 0.1369], ["N", "2i", 0.2568, 0.7641, 0.2265], ["N", "2i", 0.3337, 0.3125, 0.0888], ["N", "2i", 0.3706, 0.4855, 0.7535], ["N", "2i", 0.3963, 0.4191, 0.2025], ["N", "2i", 0.4825, 0.6682, 0.9446], ["H", "2i", 0.0752, 0.6316, 0.3728], ["H", "2i", 0.1224, 0.4901, 0.8377], ["H", "2i", 0.29, 0.8183, 0.6011], ["H", "2i", 0.3132, 0.1512, 0.3704], ["H", "2i", 0.4672, 0.6617, 0.3986]], "relaxed_in": "r²SCAN+rVV10", "starting_structure": "a measured one from the Crystallography Open Database"}, "values": {"refractive_index_at_long_wavelengths": 1.79, "electronic_permittivity": 3.2, "refractive_index_at_589_nm": 1.83, "refractive_index_at_589_nm_by_polarisation": {"at 20° from b": 1.64, "at 3° from a": 1.82, "perpendicular to the ab plane": 2.01}, "birefringence_at_long_wavelengths": 0.338, "birefringence_at_589_nm": 0.366, "abbe_number": 26, "onset_of_direct_absorption_at_1_per_μm_eV": 3.71, "onset_above_band_gap_eV": 0.44, "onset_of_direct_absorption_at_10_per_μm_eV": 4.98, "direct_absorption_at_589_nm_per_μm": 0, "efficiency_of_an_ideal_solar_cell_0.5_μm_thick_by_direct_absorption_percent": 0.4}, "ground_state": {"method": "r²SCAN+rVV10", "program": "dft", "energy_above_hull_meV_per_atom": 350, "magnetic_order": "ferromagnetic", "kind_of_order_is_decided_in_this_method": false}, "notes_on_the_results": {"notes": ["Every transition is moved up by 2.17 eV, which makes the least direct gap 3.56 eV, as in HSE06. The band gap in HSE06 is 3.26 eV, and without a phonon or the flip of a spin nothing is absorbed between the two.", "The transition across r²SCAN+rVV10's least direct gap, at the zone-boundary point k = (0, 0.5, −0.5), is forbidden or nearly so: its Kane energy 2|p|²/m is under 0.01 eV. The first transition at that point whose mean Kane energy is 1 eV or more lies 2.25 eV higher.", "Some polarisation reaches 1 per μm at 3.69 eV, and at 4.64 eV all of them do, a spread of 0.94 eV. The first polarisation lies at 34° from a and the last at 7° from b, 84° apart. In between, the strongest absorption falls back to 0.17 per μm, at 3.82 eV.", "Up to 11 eV, the mean ε₂, smoothed, has 5 peaks, of which the lowest in energy and the most prominent are 0.51 at 4.1 eV, 1.6 at 5.2 eV, 5.6 at 6.1 eV and 3.9 at 7.7 eV.", "The shift exceeds the gap that it corrects, so the strength of the absorption near the edge is uncertain. Where that absorption is strong, the index is uncertain too, even at long wavelengths. In a magnet one shift for all transitions is crude, and those within an ion's own shell, which colour many such crystals, are missing. Local fields would lower the index and the absorption most for light polarised perpendicular to its layers. In our tests on four layered semiconductors, that index less the one within the layers was 0.2 to 0.6 too high, so a large birefringence may be half the real one, and a small one many times too small or of the wrong sign.", "The remaining notes are on the crystal's structure and ground state.", "Its volume ends 6% smaller than in the measured structure from which it began. The calculation leaves out thermal and zero-point expansion.", "The magnetic order is undecided, since the lowest states are too close to rank with confidence."]}, "run_times": {"this_property": ["HSE06 single point with band energies (46 atoms, 18 k-points, bands at 6 k-points, spin-polarised): 97 s on 16 vCPUs (AMD EPYC).", "r²SCAN+rVV10 single point with independent-particle optics, 2 runs (46 atoms, 100 k-points, spin-polarised): 2.1 min (1 k-point for the optics, 56 empty bands) and 56 min (117 empty bands) on 16 vCPUs (AMD EPYC).", "Together these used 16 vCPU-hours."]}}